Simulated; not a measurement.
{"formula": "K2PbZrTe4", "space_group": "P2/m", "property": "band gap", "method": {"name": "HSE06, without phonons or spin–orbit coupling, but for the values that name the coupling", "program": "dft", "known_error": "In our tests on 27 semiconductors to which it gave under 1 eV, HSE06 missed the measured gap by 0.2 eV on average."}, "notes": ["The change that spin–orbit coupling makes to the gap is from HSE06 made self-consistent with it.", "In our tests on 16 gaps under 4 eV, HSE06 with the coupling was 0.2 eV narrower than measured on average, and it can be 1 eV narrower in an ionic crystal.", "Coordinates of k are in the reciprocal axes of the conventional cell."], "values": {"band_gap_eV": 0.71, "gap_type": "indirect", "valence_top_at": "zone-boundary point k = (0.5, 0, 0)", "conduction_bottom_at": "Γ", "least_direct_gap_eV": 0.85, "least_direct_gap_at": "zone-boundary point k = (0.5, 0, 0)", "band_gap_with_spin_orbit_eV": 0.56, "least_direct_gap_with_spin_orbit_eV": 0.69}, "structure": {"cell": {"a": 7.883, "b": 4.39, "c": 8.37, "beta": 106.66}, "sites": [["K", "1a", 0, 0, 0], ["K", "1e", 0.5, 0.5, 0], ["Pb", "1f", 0, 0.5, 0.5], ["Zr", "1g", 0.5, 0, 0.5], ["Te", "2m", 0.264, 0, 0.711], ["Te", "2n", 0.2858, 0.5, 0.2976]], "relaxed_in": "r²SCAN+rVV10", "starting_structure": "a calculated one from the Alexandria database"}, "ground_state": {"method": "r²SCAN+rVV10", "program": "dft", "energy_above_hull_meV_per_atom": 0, "band_gap_eV": 0.4, "band_gap_with_spin_orbit_eV": 0.27, "magnetic_order": "none"}, "notes_on_the_results": {"notes": ["The coupling changes the ground state's gap by at most a third, and on average narrows its direct gaps by under a third of the least one, so the bands are taken not to be inverted by it."]}, "run_times": {"this_property": ["HSE06 single point with band energies, 3 runs (8 atoms): from 10 s (45 k-points, bands at 6 k-points) to 17 s (54 k-points, bands at 6 k-points) on 16 vCPUs, summing to 42 s.", "HSE06+SOC single point with band energies, 2 runs (8 atoms, 45 k-points): 53 s (bands at 1 k-point) and 1.7 min (bands at 7 k-points) on 32 vCPUs (AMD EPYC).", "Together these used 94 vCPU-minutes."]}}